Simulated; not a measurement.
{"formula": "BaNiZn2", "space_group": "Cmcm", "property": "Bader charges", "method": {"name": "r²SCAN, with Bader's analysis of the density", "program": "our DFT code", "known_error": "In our tests on over 100 crystals, our DFT code's and VASP's mean charges of an element differed by 0.01 e in the median, and by about 0.3 e at most, in perchlorates, where our DFT code's match a calculation with all the electrons."}, "notes": ["A Bader charge is not an oxidation state: in a salt it's usually smaller, and in an alloy it also counts how the atoms share the space.", "Our own script averages the atoms' charges, and gives any maximum of the density on a bond between two like atoms of a non-metal or metalloid to those atoms.", "Electrons between the atoms, as in an electride, count as an atom's unless the density has a maximum there."], "structure": {"cell": {"a": 4.086, "b": 11.47, "c": 7.347}, "sites": [["Ba", "4c", 0, 0.041, 0.25], ["Ni", "4c", 0, 0.778, 0.25], ["Zn", "8f", 0, 0.3059, 0.0655]], "relaxed_in": "r²SCAN", "starting_structure": "a calculated one from the Alexandria database"}, "values": {"mean_charges_e": {"Ba": 1.11, "Ni": -0.6, "Zn": -0.25}, "mean_basin_volumes_Å3": {"Ba": 28.5, "Ni": 17.5, "Zn": 20.1}}, "ground_state": {"method": "r²SCAN", "program": "our DFT code", "energy_above_hull_meV_per_atom": 9, "magnetic_order": "none"}, "run_times": {"this_property": ["Our DFT code, r²SCAN single point with Bader charges (8 atoms, 540 k-points): 36 s on 4 vCPUs (AMD EPYC)."]}}